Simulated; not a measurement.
{"formula": "Ac2Al2Ge", "space_group": "Cmcm", "property": "relaxed structure and formation energy", "method": {"name": "r²SCAN", "program": "dft", "known_error": "On alloys and other crystals with few anions or none in our tests, it missed measured formation enthalpies by 0.05 eV per atom and volumes by 1.5% on average."}, "notes": ["A learned potential took the relaxation's first steps, and DFT finished it. No distortion of lower symmetry was looked for, except any that an order of spins or orbitals brings, so the crystal may be unstable against one.", "The values with spin–orbit coupling rest on a further run, with no atom moved and the spins started along c. All the others leave it out.", "The hull is built from a list of measured and predicted phases of these elements, in the same method. Most of those were relaxed by a learned potential and then loosely by DFT, which in a few left the potential's cell as it was.", "The states at the Fermi level are averaged over about 0.1 eV.", "A label such as Ac1 counts that element's sites, in the structure's order.", "The formation energy is relative to fcc Ac, fcc Al and diamond Ge.", "Our list of phases has no other structure of this formula, so none was compared.", "Actinium has no stable isotope, so this crystal is radioactive.", "r²SCAN can give a metal moments that are too large, or that the real one lacks, and can choose the wrong order."], "caution": "Some of these results are doubtful; see the notes after them.", "values": {"formation_energy_eV_per_atom": -0.632, "energy_above_hull_meV_per_atom": 17, "cohesive_energy_eV_per_atom": 4.25, "band_gap_eV": 0.0, "states_at_fermi_level_per_eV_per_atom": 0.45, "unenhanced_sommerfeld_coefficient_mJ_per_K2_per_mol_of_atoms": 1.05, "density_g_per_cm3": 6.78, "volume_Å3_per_atom": 28.42, "magnetic_order": "antiferromagnetic", "kind_of_order_is_decided_in_this_method": false, "net_moment_μB_per_formula_unit": 0.0, "formation_energy_with_spin_orbit_eV_per_atom": -0.633, "band_gap_with_spin_orbit_eV": 0.0, "states_at_fermi_level_with_spin_orbit_per_eV_per_atom": 0.46, "dimensions_of_bonding": 3, "is_polar": false, "nearest_neighbours_Å": {"Al–Al": 2.62, "Al–Ge": 2.62, "Ac–Ge": 3.34, "Ac–Al": 3.38}, "neighbours": {"Ac1": "10 Al (4 at 3.43, 2 at 3.44 and 4 at 3.50 Å) and 2 Ge at 3.60 Å", "Ac2": "5 Ge (4 at 3.34 and 1 at 3.47 Å), 2 Al at 3.38 Å and 4 Ac at 4.10 Å", "Al1": "2 Ge at 2.62 Å, 1 Al at 2.62 Å and 6 Ac (2 at 3.38 and 4 at 3.43 Å)", "Al2": "3 Al (1 at 2.62 and 2 at 2.70 Å) and 6 Ac (2 at 3.44 and 4 at 3.50 Å)", "Ge": "2 Al at 2.62 Å (111° apart) and 7 Ac (4 at 3.34, 1 at 3.47 and 2 at 3.60 Å)"}, "lowest_mixture_of_other_formulas": [{"formula": "Ac2Al3Ge", "space_group": "Pmm2", "share_of_atoms": 0.48, "formation_energy_eV_per_atom": -0.609, "structure_is_by_analogy": true}, {"formula": "Ac4Ge3", "space_group": "I-43d", "share_of_atoms": 0.28, "formation_energy_eV_per_atom": -0.871, "structure_is_by_analogy": true}, {"formula": "AcAl2", "space_group": "P6/mmm", "share_of_atoms": 0.24, "formation_energy_eV_per_atom": -0.469, "structure_is_by_analogy": true}], "energy_above_that_mixture_meV_per_atom": 17}, "structure": {"cell": {"a": 4.311, "b": 27.795, "c": 4.744}, "sites": [["Ac", "4c", 0, 0.0735, 0.25], ["Ac", "4c", 0, 0.7041, 0.25], ["Al", "4c", 0, 0.3825, 0.25], ["Al", "4c", 0, 0.4769, 0.25], ["Ge", "4c", 0, 0.8291, 0.25]], "relaxed_in": "r²SCAN", "before_relaxation": {"source": "a guess, made by putting other elements into another crystal's structure, and relaxing or resizing it with learned potentials", "space_group": "Cmcm", "cell": {"a": 4.293, "b": 27.725, "c": 4.659}, "sites": [["Ac", "4c", 0, 0.0729, 0.25], ["Ac", "4c", 0, 0.7077, 0.25], ["Al", "4c", 0, 0.3808, 0.25], ["Al", "4c", 0, 0.4761, 0.25], ["Ge", "4c", 0, 0.828, 0.25]]}}, "notes_on_the_results": {"notes": ["The relaxed crystal is itself among the listed phases, one built by analogy with a form of La₂Al₂Ge.", "The magnetic order is undecided, since the lowest states are too close to rank with confidence."]}, "run_times": {"relaxation_and_ground_state": ["The learned potential PET-MAD, first guess at the structure, which DFT may not use (10 atoms): 9 s on 4 vCPUs (Intel Xeon).", "r²SCAN single point, 7 runs (10 atoms): from 34 s (120 k-points, light settings) to 2.9 min (120 k-points, spin-polarised, light settings) on 4 vCPUs (Intel Xeon), summing to 9.5 min.", "r²SCAN single point, 14 runs: from 20 s (10 atoms, 200 k-points, spin-polarised, light settings) to 2.8 min (40 atoms, 72 k-points, spin-polarised, light settings) on 16 vCPUs, summing to 16 min.", "r²SCAN relaxation, 3 runs (10 atoms, 160 k-points): from 43 s (spin-polarised, 2 steps) to 1.8 min (7 steps) on 16 vCPUs, summing to 3.6 min.", "r²SCAN single point with band energies (20 atoms, 216 k-points, bands at 99 k-points, spin-polarised): 3.6 min on 16 vCPUs (Intel Xeon).", "r²SCAN single point with density of states (20 atoms, 42 k-points, 336-point k-mesh for the density of states, spin-polarised): 92 s on 16 vCPUs (Intel Xeon).", "r²SCAN+SOC single point with density of states (20 atoms, 42 k-points, 336-point k-mesh for the density of states): 30 min on 16 vCPUs (Intel Xeon).", "Together these used 15 vCPU-hours."]}}